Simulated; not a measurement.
{"formula": "PbB5O7F3", "space_group": "Cmc2_1", "property": "spin–orbit splittings at the band edges", "method": {"name": "r²SCAN with spin–orbit coupling", "program": "dft", "known_error": "In our tests on 11 semiconductors with no atom heavier than tellurium, r²SCAN's split-off energies were typically 5% under the measured ones (in Carrier and Wei, arXiv:cond-mat/0403409), while its gaps are usually too narrow, and its spin splittings have had only one test against measurement (Sakano et al., arXiv:1205.3005)."}, "notes": ["The bands, and so the gap, were made self-consistent with spin–orbit coupling, with no atom moved.", "Coordinates of k are in the reciprocal axes of the conventional cell.", "The remaining notes are on the crystal's structure and ground state.", "The gap in r²SCAN is typically 20 to 30% too narrow, by our tests.", "With spin–orbit coupling a gap in r²SCAN is usually too narrow, so it needn't be nearer the real one than the gap without."], "structure": {"cell": {"a": 10.05, "b": 8.762, "c": 8.091}, "sites": [["Pb", "4a", 0, 0.232, 0], ["B", "4a", 0, 0.178, 0.3879], ["B", "8b", 0.1354, 0.3586, 0.5794], ["B", "8b", 0.2327, 0.2386, 0.3241], ["O", "4a", 0, 0.3136, 0.503], ["O", "8b", 0.1142, 0.1751, 0.2805], ["O", "8b", 0.1526, 0.2816, 0.7363], ["O", "8b", 0.2417, 0.3223, 0.4657], ["F", "4a", 0, 0.0471, 0.4931], ["F", "8b", 0.1327, 0.4819, 0.1036]], "relaxed_in": "r²SCAN", "starting_structure": "a measured one from the Crystallography Open Database"}, "values": {"r²SCAN_gap_without_the_coupling_eV": 6.25, "r²SCAN_gap_with_the_coupling_eV": 5.29, "valence_top_at": "near k = (0.75, 0, 0)", "conduction_bottom_at": "near k = (0.25, 0.12, 0)", "valence_spin_splitting_meV": 0, "conduction_spin_splitting_meV": 57, "conduction_spin_splitting_coefficient_α_eV_Å": 0.23}, "ground_state": {"method": "r²SCAN", "program": "dft", "energy_above_hull_meV_per_atom": 0, "magnetic_order": "none"}, "notes_on_the_results": {"notes": ["Without the coupling, neither edge is a threefold level that lies clear of the other bands, so no split-off energy is given.", "Spins at the valence edge: the band's two branches lie within 1 meV of each other. The edge lies 0.156 Å⁻¹ from the zone-boundary point k = (1, 0, 0), where time reversal makes them meet, and 8.5 meV higher than the band there. That is more than the splitting, so the edge has been moved by something else, and no linear coefficient describes it.", "Spins at the conduction edge: the band's two branches lie 57 meV apart. The edge lies 0.180 Å⁻¹ from Γ, where time reversal makes them meet, and 18 meV lower than the band there. Near Γ they part by 2αk, with a linear coefficient α of 0.23 eV Å along [1 0 0] and next to nothing across it. The spins keep mostly to one axis, along [0 1 0]. Their component along it makes up 99% of their squared length, with each direction of k weighted by its splitting squared. Rashba's pattern makes up 58% of the spins' squared length, with the same weights."]}, "run_times": {"this_property": ["r²SCAN+SOC single point with band energies (32 atoms, 32 k-points, with a search for the band edges over many further k-points): 2.0 min on 16 vCPUs (AMD EPYC)."]}}